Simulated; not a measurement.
{"formula": "RuPdPt14", "space_group": "P4/mmm", "property": "orbital make-up of the electronic states", "method": {"name": "r²SCAN, with Löwdin's projections of the states", "program": "our DFT code", "known_error": "In our tests on 61 crystals, our DFT code and VASP agreed within 0.05 eV on a centre and 1 point on a share nine times in ten, but another choice of orbitals often changes a share by 10 to 60% of itself, and typically moves a centre by 0.1 eV, or by 0.3 for an early metal's d and 0.7 for a metal's p."}, "notes": ["Our DFT code projects the states on free atoms' orbitals, made orthogonal by Löwdin's method, and our own script averages over energy, so counts and shares are approximate.", "A shell's centre is the mean energy of the middle 80% of its filled states, over all its element's atoms, and its marks are the means around their 10% and 90% points. Its count includes its share of the bonds, so a formally empty shell has one too.", "Energies are from the Fermi level, and states are counted down to −12 eV. A shell may have gaps between its marks, so its centre is a mean and needn't be a level. Weight in a distant band can pull a mark far out, and the centre too.", "Densities of states are of both spins, and are converged to about 5%, except beside narrow peaks and in dips. Those at the Fermi level are averaged over about 0.1 eV, so beside a steep edge they take in its tail.", "The rest of the states lies in shells that aren't named, such as most elements' outer s, or in no orbital, as between the atoms. Most metals' empty p shells aren't projected on, so their neighbours' counts and shares take in part of that weight.", "These states are calculated without spin–orbit coupling, which would split Pt 5d.", "The remaining notes are on the crystal's structure and ground state.", "The magnetic orders were compared without spin–orbit coupling, which is strong on Ru, and can change which is lowest.", "r²SCAN can give a metal moments that are too large, or that the real one lacks, and can choose the wrong order."], "structure": {"cell": {"a": 5.561, "c": 7.857}, "sites": [["Ru", "1a", 0, 0, 0], ["Pd", "1c", 0.5, 0.5, 0], ["Pt", "1b", 0, 0, 0.5], ["Pt", "1d", 0.5, 0.5, 0.5], ["Pt", "2e", 0, 0.5, 0.5], ["Pt", "2f", 0, 0.5, 0], ["Pt", "8r", 0.2482, 0.2482, 0.2464]], "relaxed_in": "r²SCAN", "starting_structure": "a calculated one from the Alexandria database"}, "values": {"filled_shells": {"Ru 4d": {"electrons_per_atom": 7.0, "centre_eV": -3.13, "lower_mark_eV": -6.2, "upper_mark_eV": -0.6}, "Pd 4d": {"electrons_per_atom": 9.2, "centre_eV": -2.88, "lower_mark_eV": -5.7, "upper_mark_eV": -0.5}, "Pt 5d": {"electrons_per_atom": 8.9, "centre_eV": -3.45, "lower_mark_eV": -6.2, "upper_mark_eV": -0.7}}, "states_at_the_fermi_level_per_eV_per_atom": 1.55, "mean_states_per_eV_per_atom_in_ranges_from_the_fermi_level": {"−1.5 to 0 eV": 1.27, "−0.3 to 0 eV": 1.65, "0 to 0.3 eV": 1.21, "0 to 1.5 eV": 0.63}, "shares_at_the_fermi_level_percent": {"Pt 5d": 84, "Pd 4d": 6, "Ru 4d": 6, "the rest": 5}, "states_at_the_fermi_level_per_eV_per_atom_of_its_element": {"Ru 4d": 1.39, "Pd 4d": 1.44, "Pt 5d": 1.49}}, "ground_state": {"method": "r²SCAN", "program": "our DFT code", "energy_above_hull_meV_per_atom": 4, "magnetic_order": "antiferromagnetic"}, "notes_on_the_results": {"notes": ["Within 1.5 eV of the Fermi level the density of states, per eV and atom and averaged over about 0.1 eV, is highest (1.71) at −0.10 eV. Within 1.5 eV of the Fermi level it is lowest (0.27) at +1.40 eV."]}, "run_times": {"this_property": ["Our DFT code, r²SCAN single point with density of states (32 atoms, 5×5×5 k-mesh, 9×9×9 k-mesh for the density of states, spin-polarised): 1.8 min on 16 vCPUs (AMD EPYC)."]}}